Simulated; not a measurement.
{"formula": "K2NaAgCl4", "space_group": "Imma", "property": "electric field gradients and quadrupole couplings", "method": {"name": "r²SCAN+rVV10", "program": "dft", "known_error": "In our tests on 74 crystals, 83 quadrupole couplings of various elements lay typically 10% from the measured ones, and within 25% four times in five, though small ones can be far off."}, "notes": ["The gradients are for atoms at rest. Vzz is the tensor's principal value of largest size. A coupling is the size of eQVzz/h, for the isotope's tabulated quadrupole moment Q (Stone, IAEA, INDC(NDS)-0833, 2021). A site's number counts its element's sites in the structure's order.", "The remaining notes are on the crystal's structure and ground state.", "r²SCAN+rVV10 puts Cu's and Ag's filled d levels too high, so such a compound's gap is typically 1 to 2 eV too narrow, and can close."], "structure": {"cell": {"a": 8.211, "b": 8.364, "c": 11.745}, "sites": [["K", "4a", 0, 0, 0], ["K", "4c", 0.25, 0.25, 0.25], ["Na", "4d", 0.25, 0.25, 0.75], ["Ag", "4b", 0, 0, 0.5], ["Cl", "8h", 0, 0.0196, 0.74], ["Cl", "8i", 0.2278, 0.25, 0.5096]], "relaxed_in": "r²SCAN+rVV10", "starting_structure": "a calculated one from the Alexandria database"}, "values": {"sites": {"K1": {"Vzz_1e21_V_per_m2": 0.93, "asymmetry": 0.09, "isotope": "39K", "quadrupole_coupling_size_MHz": 1.36, "highest_NQR_line_MHz": 0.68}, "K2": {"Vzz_1e21_V_per_m2": 1.16, "asymmetry": 0.1, "isotope": "39K", "quadrupole_coupling_size_MHz": 1.69, "highest_NQR_line_MHz": 0.844}, "Na": {"Vzz_1e21_V_per_m2": -0.32, "asymmetry": 0.42, "isotope": "23Na", "quadrupole_coupling_size_MHz": 0.792, "highest_NQR_line_MHz": 0.408}, "Ag": {"Vzz_1e21_V_per_m2": -2.17, "asymmetry": 0.18}, "Cl1": {"Vzz_1e21_V_per_m2": 2.43, "asymmetry": 0.13, "Vzz_axis": "towards a neighbouring Ag", "isotope": "35Cl", "quadrupole_coupling_size_MHz": 4.8, "highest_NQR_line_MHz": 2.41}, "Cl2": {"Vzz_1e21_V_per_m2": -2.59, "asymmetry": 0.71, "Vzz_axis": "towards a neighbouring K", "isotope": "35Cl", "quadrupole_coupling_size_MHz": 5.12, "highest_NQR_line_MHz": 2.76}}}, "ground_state": {"method": "r²SCAN+rVV10", "program": "dft", "energy_above_hull_meV_per_atom": 27, "magnetic_order": "none"}, "notes_on_the_results": {"notes": ["By Löwdin's projections, Cl1's p orbital along the axis of Vzz holds 1.90 electrons, and the two across it 1.93 each on average; Cl2's p orbital along the axis of Vzz holds 1.93 electrons, and the two across it 1.90 each on average. These counts move charge from anions to cations, so they compare only between sites with like neighbours, and to about 0.03 electron. In our tests an imbalance of under 0.2 electron followed the gradient poorly."]}, "run_times": {"this_property": ["r²SCAN+rVV10 single point with electric field gradients (16 atoms, 5×5×5 k-mesh): 5 s on 16 vCPUs (AMD EPYC).", "r²SCAN+rVV10 single point (16 atoms, 5×5×5 k-mesh): 19 s on 16 vCPUs (Intel Xeon).", "Together these used 6.4 vCPU-minutes."]}}